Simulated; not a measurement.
{"formula": "Sc2In", "space_group": "P-62m", "property": "magnetic ground state among collinear orders", "method": {"name": "r²SCAN", "program": "dft", "known_error": "On metals with no moment on V to Ni or in an f shell in our tests, it told rightly whether a magnet has a net moment or is an antiferromagnet in 4 of 7, gave moments to 7 of 18 that have no magnetic order, and made weak magnets' moments several times too large. Its competing phases and elements may have used any of our builds. Put on one zero, their energies agreed within 0.13 meV per atom in nine of ten, but about one magnetic run in fifty ended in another state."}, "notes": ["The moments are spins alone, and a site's is that within a sphere whose radius is about 0.4 of its atom's shortest bond.", "A label such as Sc1 counts that element's sites, in the structure's order.", "The polarisation is averaged over about 0.1 eV.", "r²SCAN can give a metal moments that are too large, or that the real one lacks, and can choose the wrong order."], "caution": "Some of these results are doubtful; see the notes after them.", "values": {"magnetic_order": "ferromagnetic", "kind_of_order_is_decided_in_this_method": true, "net_moment_μB_per_formula_unit": 1.21, "magnetisation_T": 0.2, "site_moments_μB": {"Sc1": 0.38, "Sc2": 0.34, "In1": -0.04, "In2": -0.05}, "spin_polarisation_at_fermi_level_percent": 32, "list_of_orders": [{"order": "parallel spins", "energy_meV_per_magnetic_atom": 0}, {"order": "spins opposed in none of the Sc1–Sc2 pairs at 3.29 Å, none at 3.37 Å and 2/3 of the Sc1–Sc1 pairs at 4.51 Å (0.2 to 0.4 μB on only 2/3 of the Sc)", "energy_meV_per_magnetic_atom": 6.6}, {"order": "spins opposed in none of the Sc1–Sc2 pairs at 3.29 Å, half at 3.37 Å and 2/3 of the Sc1–Sc1 pairs at 4.51 Å (0.3 μB on only half of the Sc)", "energy_meV_per_magnetic_atom": 11.2}, {"order": "spins opposed in all of the Sc1–Sc2 pairs at 3.29 Å and none at 3.37 Å (0.2 μB on only 1/3 of the Sc)", "energy_meV_per_magnetic_atom": 33}]}, "structure": {"cell": {"a": 8.343, "c": 3.529}, "sites": [["Sc", "3f", 0.3821, 0, 0], ["Sc", "3g", 0.7153, 0, 0.5], ["In", "1a", 0, 0, 0], ["In", "2d", "1/3", "2/3", 0.5]], "relaxed_in": "r²SCAN", "starting_structure": "a calculated one from the Alexandria database"}, "ground_state": {"method": "r²SCAN", "program": "dft", "energy_above_hull_meV_per_atom": 58}, "notes_on_the_results": {"notes": ["By their coarse meshes of k-points, the list's energies can be several meV off.", "The crystal lies 58 meV per atom above another structure of this formula, one from the Materials Project in space group P6_3/mmc.", "This is the lowest state found from eight collinear starts. The list's distances and energies, per Sc, are from rougher runs with fewer k-points, on the structure relaxed from parallel spins. With the two compared states relaxed and with the full k-points, the best other state lies 5.5 meV per Sc higher. The list leaves out the state without moments, which lies at +37."]}}